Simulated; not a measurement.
{"formula": "ScHf3", "space_group": "Pmmn", "property": "Bader charges", "method": {"name": "r²SCAN, with Bader's analysis of the density", "program": "our DFT code", "known_error": "In our tests on over 100 crystals, our DFT code's and VASP's mean charges of an element differed by 0.01 e in the median, and by about 0.3 e at most, in perchlorates, where our DFT code's match a calculation with all the electrons."}, "notes": ["A Bader charge is not an oxidation state: in a salt it's usually smaller, and in an alloy it also counts how the atoms share the space.", "Our own script averages the atoms' charges, and gives any maximum of the density on a bond between two like atoms of a non-metal or metalloid to those atoms.", "Electrons between the atoms, as in an electride, count as an atom's unless the density has a maximum there.", "The values leave out spin–orbit coupling."], "values": {"mean_charges_e": {"Sc": 1.26, "Hf": -0.42}, "mean_basin_volumes_Å3": {"Sc": 12.7, "Hf": 26.0}}, "structure": {"origin_choice": 2, "cell": {"a": 5.044, "b": 6.436, "c": 5.58}, "sites": [["Sc", "2a", 0.25, 0.25, 0.1633], ["Hf", "2b", 0.25, 0.75, 0.1702], ["Hf", "4e", 0.25, 0.0014, 0.6663]], "relaxed_in": "r²SCAN", "starting_structure": "a calculated one from the Open Quantum Materials Database"}, "ground_state": {"method": "r²SCAN", "program": "our DFT code", "energy_above_hull_meV_per_atom": 10, "magnetic_order": "none"}, "run_times": {"this_property": ["Our DFT code, r²SCAN single point with Bader charges (8 atoms, 504 k-points): 91 s on 4 vCPUs (Intel Xeon)."]}}